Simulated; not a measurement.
{"formula": "Sc2TiO5", "space_group": "Pnma", "property": "electronic permittivity and Born charges", "method": {"name": "HSE06 perturbation theory, with the ions held, on the structure from r²SCAN", "program": "dft", "known_error": "In our tests of HSE06 on 19 crystals without moments, the electronic permittivity was typically 2% from the measured one, and at worst 35% too low."}, "notes": ["The indices and the reflectance, at normal incidence, hold well below the gap and above the vibrations, and the polarisability is by Clausius and Mossotti's relation. A single permittivity is a mean over directions, and the single index and the reflectance follow from the mean electronic permittivity. The principal indices are listed lowest first, and the birefringence is their spread.", "Tensors have x along a and y in the plane of a and b, and a Born tensor is that of the atom at its site's listed position, with a row for each direction of the field. An element's sites are numbered in the structure's order.", "The structure's stability wasn't tested in HSE06.", "The remaining notes are on the crystal's structure and ground state.", "In a wide-gap oxide of Ti, V, Nb, Ta, Mo or W, the gap in r²SCAN is typically 0 to 15% below the measured edge of absorption, by our tests."], "caution": "Some of these results are doubtful; see the notes after them.", "structure": {"cell": {"a": 7.02, "b": 3.515, "c": 14.432}, "sites": [["Sc", "4c", 0.0715, 0.25, 0.0968], ["Sc", "4c", 0.1484, 0.25, 0.7264], ["Ti", "4c", 0.1278, 0.25, 0.4285], ["O", "4c", 0.2879, 0.25, 0.3284], ["O", "4c", 0.353, 0.25, 0.5063], ["O", "4c", 0.3706, 0.25, 0.1486], ["O", "4c", 0.4232, 0.25, 0.6855], ["O", "4c", 0.4394, 0.25, 0.9461]], "relaxed_in": "r²SCAN", "starting_structure": "a calculated one from the Alexandria database"}, "values": {"electronic_permittivity": 4.55, "refractive_index": 2.13, "principal_refractive_indices": [2.064, 2.137, 2.199], "birefringence": 0.135, "reflectance_below_the_gap": 0.131, "electronic_polarisability_Å3_per_formula_unit": 11.5, "electronic_permittivity_tensor": [[4.57, 0, 0], [0, 4.83, 0], [0, 0, 4.26]], "born_charges_e": [{"site": "Sc1", "mean": 3.75, "tensor": [[3.94, 0, 0.16], [0, 3.82, 0], [0.32, 0, 3.48]]}, {"site": "Sc2", "mean": 3.96, "tensor": [[3.75, 0, -0.4], [0, 4.07, 0], [-0.57, 0, 4.06]]}, {"site": "Ti", "mean": 5.46, "tensor": [[5.41, 0, -0.08], [0, 6.51, 0], [0.01, 0, 4.46]]}, {"site": "O1", "mean": -2.42, "tensor": [[-2.58, 0, 0.78], [0, -1.72, 0], [0.88, 0, -2.94]]}, {"site": "O2", "mean": -2.51, "tensor": [[-2.94, 0, -0.5], [0, -2.05, 0], [-0.72, 0, -2.54]]}, {"site": "O3", "mean": -2.63, "tensor": [[-2.88, 0, 0.44], [0, -2.75, 0], [0.37, 0, -2.27]]}, {"site": "O4", "mean": -2.61, "tensor": [[-3.0, 0, -0.32], [0, -2.33, 0], [0.06, 0, -2.5]]}, {"site": "O5", "mean": -3.0, "tensor": [[-1.7, 0, -0.37], [0, -5.54, 0], [-0.35, 0, -1.76]]}]}, "ground_state": {"method": "r²SCAN", "program": "dft", "energy_above_hull_meV_per_atom": 32, "magnetic_order": "none"}, "notes_on_the_results": {"notes": ["Those differ slightly, which adds to the error of any difference between the runs, and can by itself fail a check.", "The field's k-mesh was a little too coarse. So HSE06's response is corrected by two thirds of the change that r²SCAN shows from that mesh to a converged one, since HSE06's electronic permittivity changed by about that share in our tests. Uncorrected, the mean electronic permittivity is 4.52.", "The remaining notes are on the crystal's structure and ground state.", "The crystal lies 32 meV per atom above another structure of this formula, one from the Materials Project in space group Cmc2_1."]}, "run_times": {"this_property": ["HSE06 single point (32 atoms, 8 k-points): 14 s on 16 vCPUs (AMD EPYC).", "HSE06 DFPT permittivity and Born charges with their ground state (32 atoms, 8 k-points): 8.0 min on 16 vCPUs (AMD EPYC).", "r²SCAN DFPT permittivity and Born charges with their ground state (32 atoms, 8 k-points): 50 s on 16 vCPUs (AMD EPYC).", "r²SCAN DFPT permittivity and Born charges with their ground state (32 atoms, 30 k-points, further k-points of its own for the field's response): 31 s on 16 vCPUs (AMD EPYC).", "Together these used 2.6 vCPU-hours."]}}